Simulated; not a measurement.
{"formula": "Ba8IrAg2Au", "space_group": "P2/m", "property": "electric field gradients and quadrupole couplings", "method": {"name": "r²SCAN", "program": "dft", "known_error": "These runs use's own PAW data, which differ from the ground state's."}, "notes": ["The gradients are for atoms at rest. Vzz is the tensor's principal value of largest size. A coupling is the size of eQVzz/h, for the isotope's tabulated quadrupole moment Q (Stone, IAEA, INDC(NDS)-0833, 2021). A site's number counts its element's sites in the structure's order.", "Spin–orbit coupling is left out, which can move the gradients at and beside Ir and Au. In our tests it moved some heavy elements' by next to nothing, and Bi's in Bi₂Se₃ by over half.", "At Ba1, Ba2, Ba3, Ir and Ag, a coarser mesh of k-points may change the gradient by up to a quarter, or by 0.04 × 10²¹ V/m² where it is small."], "caution": "Some of these results are doubtful; see the notes after them.", "values": {"sites": {"Ba1": {"Vzz_1e21_V_per_m2": -4.72, "asymmetry": 0.8, "isotope": "137Ba", "quadrupole_coupling_size_MHz": 26.9, "highest_NQR_line_MHz": 14.8}, "Ba2": {"Vzz_1e21_V_per_m2": 4.52, "asymmetry": 0.56, "isotope": "137Ba", "quadrupole_coupling_size_MHz": 25.8, "highest_NQR_line_MHz": 13.6}, "Ba3": {"Vzz_1e21_V_per_m2": 5.8, "asymmetry": 0.56, "isotope": "137Ba", "quadrupole_coupling_size_MHz": 33.1, "highest_NQR_line_MHz": 17.4}, "Ir": {"Vzz_1e21_V_per_m2": -3.1, "asymmetry": 0.02, "isotope": "191Ir", "quadrupole_coupling_size_MHz": 61.1, "highest_NQR_line_MHz": 30.6}, "Ag": {"Vzz_1e21_V_per_m2": 2.38, "asymmetry": 0.73}, "Au": {"Vzz_1e21_V_per_m2": -7.18, "asymmetry": 0.96, "Vzz_axis": "at 85° to its shortest bond (to Ba)", "isotope": "197Au", "quadrupole_coupling_size_MHz": 95.0, "highest_NQR_line_MHz": 54.2}}}, "structure": {"cell": {"a": 7.706, "b": 9.605, "c": 7.84, "beta": 90.13}, "sites": [["Ba", "2m", 0.2597, 0, 0.2947], ["Ba", "2n", 0.2795, 0.5, 0.3139], ["Ba", "4o", 0.2073, 0.2336, 0.8256], ["Ir", "1a", 0, 0, 0], ["Ag", "2l", 0.5, 0.2425, 0.5], ["Au", "1b", 0, 0.5, 0]], "relaxed_in": "r²SCAN", "starting_structure": "a calculated one from the Alexandria database"}, "ground_state": {"method": "r²SCAN", "program": "dft", "energy_above_hull_meV_per_atom": null, "magnetic_order": "none"}, "notes_on_the_results": {"notes": ["By Löwdin's projections in the DFT code, Au's d orbitals hold 9.71 electrons, and dxy + dx²−y² − (dxz + dyz)/2 − dz² is −0.02, with z along the axis of Vzz. These counts move charge from anions to cations, so they compare only between sites with like neighbours, and to about 0.03 electron. A positive imbalance makes Vzz more positive, but uneven p orbitals, which aren't counted, often outweigh it.", "The gradient at Au is less sure than the known error says. Those of linear gold(I) were 11 to 38% too small, and those of square-planar gold(III) up to 1.9 mm/s off, most of all where the measured one is near zero.", "The gradient at Ir is less sure than the known error says.", "Where the asymmetry is near 1, Vzz's sign and axis say little.", "The remaining notes are on the crystal's structure and ground state.", "We don't give the energy above the hull, which is in doubt."]}, "run_times": {"this_property": ["r²SCAN single point with electric field gradients (12 atoms, 336 k-points): 4.1 min on 4 vCPUs (Intel Xeon).", "r²SCAN single point with electric field gradients on a coarser k-mesh as a check (12 atoms, 150 k-points): 2.0 min on 4 vCPUs (Intel Xeon).", "r²SCAN single point (12 atoms, 150 k-points): 35 s on 16 vCPUs (AMD EPYC).", "Together these used 34 vCPU-minutes."]}}